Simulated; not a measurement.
{"formula": "Ba4Sb2O9", "space_group": "P6_3/m", "property": "lattice thermal conductivity", "of": {"temperature_K": 600}, "method": {"name": "the phonons' Boltzmann equation by relaxation times, with three-phonon and isotope scattering, and wave-like tunnelling between branches, on forces from r²SCAN", "program": "The DFT code and phono3py 4.13, with our own scripts for the force constants", "known_error": "In our tests near 300 K, some in PBEsol, crystals that were too anharmonic for this method or had imaginary modes came out at 0.3 to 4 times the measured value."}, "notes": ["The crystal is taken as perfectly ordered, and any mixing of its elements on one kind of site, as in a solid solution, would usually lower the conductivity, and greatly if their masses differ widely.", "An element's sites are numbered in the order in which the structure lists them.", "The values leave out spin–orbit coupling.", "The remaining notes are on the crystal's structure and ground state.", "The gap in r²SCAN is typically 20 to 30% too narrow, by our tests."], "caution": "Some of these results are doubtful; see the notes after them.", "structure": {"cell": {"a": 6.102, "c": 16.468}, "sites": [["Ba", "2a", 0, 0, 0.25], ["Ba", "2b", 0, 0, 0], ["Ba", "4f", "1/3", "2/3", 0.1258], ["Sb", "4f", "1/3", "2/3", 0.6613], ["O", "6h", 0.4785, 0.0497, 0.25], ["O", "12i", 0.1104, 0.3529, 0.6072]], "relaxed_in": "r²SCAN", "starting_structure": "a guess, made by putting other elements into another crystal's structure, and relaxing or resizing it with learned potentials"}, "values": {"conductivity_W_per_m_K": null}, "ground_state": {"method": "r²SCAN", "program": "dft", "energy_above_hull_meV_per_atom": 0, "magnetic_order": "none"}, "notes_on_the_results": {"notes": ["The conductivity isn't settled, since the fitted force constants give imaginary phonons, among them one of 7i cm⁻¹ at M (in the Brillouin zone of P6_3/m), moving the atoms mostly along c, with 59% of its kinetic energy on Ba (47% on Ba3 and 12% on Ba2), 24% on Sb and 17% on O (13% on O2), which may be the fit's error or a real instability.", "With the imaginary modes simply left out, phono3py gives 0.74 W/(m K) at 600 K, as a mean over directions, with principal values from 0.65 to 0.78. That is by relaxation times and tunnelling, and without four-phonon scattering. It may be far off, and counts as no value. In our test in DFT, five real crystals with modes of up to 110i cm⁻¹ came out at 0.3 to 1.9 times their measured conductivities.", "Its harmonic spectrum, by frozen waves, leaves it unsettled whether any mode is imaginary. The lowest came out at 7i cm⁻¹ at M."]}, "run_times": {"this_property": ["Drawing of randomly displaced supercells: 3 s on 4 vCPUs (AMD EPYC).", "r²SCAN single point, 52 runs: from 9 s (90 atoms, 2 k-points) to 38 s (150 atoms, 4 k-points) on 16 vCPUs, summing to 16 min.", "r²SCAN DFPT permittivity and Born charges with their ground state (30 atoms, 32 k-points, further k-points of its own for the field's response): 34 s on 16 vCPUs (AMD EPYC).", "phono3py, harmonic phonons, after a fit of force constants to given forces (30 atoms, 147 q-points): 74 s on 16 vCPUs (Intel Xeon).", "phono3py, phonon Boltzmann transport by relaxation times with three-phonon scattering, after a fit of force constants to given forces (30 atoms, 147 q-points): 2.2 min on 16 vCPUs (Intel Xeon).", "Together these used 5.4 vCPU-hours."]}}